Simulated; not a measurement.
{"formula": "Sr4MgFe3O12", "space_group": "Im-3m", "property": "surface energy and work function", "of": {"face": "(1 0 0)", "terminations": ["O, with Sr4O2 at 0.12 Å beneath it as cut", "MgFe3O8, with O at 1.79 Å beneath it as cut"]}, "method": {"name": "r²SCAN on a slab", "program": "dft", "known_error": "In our r²SCAN tests on four faces of Fe and Ni, work functions were 0.25 to 1.0 eV too low, and Fe's mean surface energy matched measurement; other magnets' are untested."}, "notes": ["The slab was started in the crystal's magnetic order, and no other was tried at the face.", "The surface stress is rough: in our test on one face of a metal, it went from 0.8 to 1.9 N/m with the mesh and the thickness.", "The moments are sizes, for each element's outermost atoms, however deep those lie. Each is within a sphere whose radius is about 0.4 of its atom's shortest bond, so a change in that bond at the face changes the value by that alone.", "The slab's two sides differ, so its energy and stress are their means, and any pair of numbers is in the order of the terminations.", "The slab's atoms weren't shaken in DFT, so any distortion that orders the orbitals at the face may have been missed. In our tests with a U on six faces whose ions have a choice of orbitals, shaking lowered two surface energies, by 12 and 23%.", "The slab is bare and stoichiometric. A learned potential (PET-OMat) chose its cut and starting positions, from which r²SCAN relaxed it, with its middle held. A reconstruction may have been missed, and no other thickness was tried.", "The remaining notes are on the crystal's structure and ground state.", "Without a U, r²SCAN can turn an insulating oxide or halide with moments into a metal.", "r²SCAN can give a metal moments that are too large, or that the real one lacks, and can choose the wrong order."], "caution": "Some of these results are doubtful; see the notes after them.", "structure": {"cell": {"a": 7.665}, "sites": [["Sr", "8c", 0.25, 0.25, 0.25], ["Mg", "2a", 0, 0, 0], ["Fe", "6b", 0, 0.5, 0.5], ["O", "12d", 0.25, 0, 0.5], ["O", "12e", 0.2659, 0, 0]], "relaxed_in": "r²SCAN", "starting_structure": "a calculated one from the Alexandria database", "slab": {"atoms": 60, "thickness_A": 11.5, "surface_cell": {"a": 7.67, "b": 7.67, "gamma": 90.0}}}, "values": {"mean_surface_energy_J_per_m2": 1.16, "work_function_eV": [3.6, 6.31], "mean_tensile_surface_stress_averaged_over_directions_N_per_m": 2.3, "outer_atoms_move_out_from_slab_middle_A": [{"O": 0.04}, {"Mg": 0.08, "Fe": -0.08, "O": 0.05}], "moment_within_spheres_of_topmost_atoms_μB": [{"Fe": 2.66}, {"Fe": {"least": 2.33, "greatest": 2.78}}], "their_moment_within_spheres_in_the_crystal_μB": [{"Fe": 2.64}, {"Fe": 2.64}]}, "ground_state": {"method": "r²SCAN", "program": "dft", "energy_above_hull_meV_per_atom": 0, "magnetic_order": "ferromagnetic"}, "notes_on_the_results": {"notes": ["The cut breaks 27.2 Sr–O (2.71 Å), 5.1 Fe–O (1.79 to 1.92 Å) and 1.7 Mg–O (2.04 Å) bonds per nm², for the two new faces together.", "In r²SCAN+U (U = 2.5 eV on Fe) the crystal is a metal. Here it's relaxed and cut without the U, which our slabs keep only for closed shells, or for magnets with a clear gap. The slab's d or f electrons may still have settled in other orbitals than the crystal's, which isn't checked directly."]}, "run_times": {"this_property": ["The learned potential PET-OMat, first guess at the structure, which DFT may not use (20 atoms): 12 s on 4 vCPUs (AMD EPYC).", "The learned potential PET-OMat, screening and relaxations of candidate slabs, 4 runs: from 1.8 min (at most 96 atoms, 1 face) to 5.0 min (at most 164 atoms, 5 faces) on 16 vCPUs, summing to 11 min.", "r²SCAN relaxation in a fixed cell, 5 runs (spin-polarised, cell with vacuum): from 89 s (40 atoms, 36 k-points, 7 steps) to 43 min (80 atoms, 24 k-points, 12 steps) on 16 vCPUs, summing to 68 min.", "r²SCAN single point, 8 runs (spin-polarised): from 46 s (20 atoms, 972 k-points) to 12 min (80 atoms, 45 k-points, cell with vacuum) on 16 vCPUs (AMD EPYC), summing to 32 min.", "Together these used 30 vCPU-hours.", "These runs were for 5 cuts of its faces together."]}}